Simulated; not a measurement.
{"series": "Binding of C₂H₈N₂, to give Cd(II) with n × ethylenediamine, at a net charge of +2", "what_changes": "the number of ligands, n", "about": "These values are gathered from the members' own records, and the series may have further members that aren't given here. A pair of members is compared in the methods that have both. The methods disagree on it if two put it in opposite orders, each by more than any stated margin, and it's otherwise too close to tell if one is within that margin. Signs are counted likewise. A percentage is null where the mean size is within the margin. Agreement between methods doesn't show that they're right.", "quantities": [{"quantity": "log₁₀ K of binding, with 12 outer waters", "methods_and_checks": ["Single points in def2-TZVPD and SMD water, with any CCSD(T) in a local approximation (DLPNO) and near its basis limit, on B3LYP-D4's structures and vibrations of the lowest forms that a learned potential proposed, at 25 °C. Any CCSD(T) has ωB97M-V's outer waters. All methods share their arrangements, which scatter by about 6 kJ/mol a solute, so small differences between members may be chance. Against 553 binding constants that were measured, or follow from measured constants, ωB97M-V's values with 12 outer waters were 2.5 powers of ten off on average (50% of their mean size), with a mean error of +1.8. The other methods' average misses were: PBE0-D3(BJ) 3.3, r²SCAN-D4 2.9, CCSD(T) 2.5 (on 131). Between like-charged cases that differ only in the ion or the ligand, the 2741 changes were off by 67% of their measured mean size, and 92% of the 1754 of a power of ten or more had the right sign. Within one oxidation state, the 2708 changes were off by 67% of their measured mean size, and 92% of the 1736 of a power of ten or more had the right sign. The check of ωB97M-V, whose marks were 2 powers of ten, 50% and 85%, was missed."], "members": [{"member": "n = 1", "note": "[Cd(H₂O)₇]²⁺ + C₂H₈N₂ ⇌ [Cd(C₂H₈N₂)(H₂O)₄]²⁺ + 3 H₂O. Its record lists a doubt.", "ωB97M-V": 8.7, "PBE0-D3(BJ)": 11.5, "r²SCAN-D4": 7.9, "CCSD(T)": 9.9}, {"member": "n = 2", "note": "[Cd(C₂H₈N₂)(H₂O)₄]²⁺ + C₂H₈N₂ ⇌ [Cd(C₂H₈N₂)₂(H₂O)₂]²⁺ + 2 H₂O. Its record lists a doubt.", "ωB97M-V": 7.3, "PBE0-D3(BJ)": 8.4, "r²SCAN-D4": 6.9, "CCSD(T)": 7.9}], "agreement": {"margin": 0.5, "all methods": {"on_each_member's_sign": {"agree": 2, "disagree": 0}, "on_each_pair's_order": {"agree": 1, "disagree": 0}}, "PBE0-D3(BJ) against ωB97M-V": {"on_each_member's_sign": {"agree": 2, "disagree": 0}, "on_each_pair's_order": {"agree": 1, "disagree": 0}, "mean_difference": 1.95, "mean_absolute_difference_as_percent_of_the_mean_size": 24.4, "mean_absolute_difference_in_changes_between_members_as_percent_of_their_mean_size": 121.4}, "r²SCAN-D4 against ωB97M-V": {"on_each_member's_sign": {"agree": 2, "disagree": 0}, "on_each_pair's_order": {"agree": 1, "disagree": 0}, "mean_difference": -0.6, "mean_absolute_difference_as_percent_of_the_mean_size": 7.5, "mean_absolute_difference_in_changes_between_members_as_percent_of_their_mean_size": 28.6}, "CCSD(T) against ωB97M-V": {"on_each_member's_sign": {"agree": 2, "disagree": 0}, "on_each_pair's_order": {"agree": 1, "disagree": 0}, "mean_difference": 0.9, "mean_absolute_difference_as_percent_of_the_mean_size": 11.3, "mean_absolute_difference_in_changes_between_members_as_percent_of_their_mean_size": 42.9}}}, {"quantity": "log₁₀ K of binding, with no outer waters", "methods_and_checks": ["Single points in def2-TZVPD and SMD water, with any CCSD(T) in a local approximation (DLPNO) and near its basis limit, on B3LYP-D4's structures and vibrations of the lowest forms that a learned potential proposed, at 25 °C. Each species' form was chosen by ωB97M-V, allowing for outer waters, and so needn't be its lowest without them, or in another method. Against 553 binding constants that were measured, or follow from measured constants, ωB97M-V's values with no outer waters were 9.3 powers of ten off on average (185% of their mean size), with a mean error of +9.3. The other methods' average misses were: PBE0-D3(BJ) 10.0, r²SCAN-D4 10.1, LC-ωPBE-D3(BJ) 10.4, CCSD(T) 9.1 (on 188). Between like-charged cases that differ only in the ion or the ligand, the 2741 changes were off by 121% of their measured mean size, and 93% of the 1754 of a power of ten or more had the right sign. Within one oxidation state, the 2708 changes were off by 120% of their measured mean size, and 93% of the 1736 of a power of ten or more had the right sign. The check of ωB97M-V, whose marks were 2 powers of ten, 50% and 85%, was missed."], "members": [{"member": "n = 1", "note": "[Cd(H₂O)₇]²⁺ + C₂H₈N₂ ⇌ [Cd(C₂H₈N₂)(H₂O)₄]²⁺ + 3 H₂O. Its record lists a doubt.", "ωB97M-V": 11.8, "PBE0-D3(BJ)": 14.0, "r²SCAN-D4": 11.2, "LC-ωPBE-D3(BJ)": 15.0, "CCSD(T)": 13.1}, {"member": "n = 2", "note": "[Cd(C₂H₈N₂)(H₂O)₄]²⁺ + C₂H₈N₂ ⇌ [Cd(C₂H₈N₂)₂(H₂O)₂]²⁺ + 2 H₂O. Its record lists a doubt.", "ωB97M-V": 9.7, "PBE0-D3(BJ)": 10.7, "r²SCAN-D4": 9.5, "LC-ωPBE-D3(BJ)": 11.6, "CCSD(T)": 10.3}], "agreement": {"margin": 0.5, "all methods": {"on_each_member's_sign": {"agree": 2, "disagree": 0}, "on_each_pair's_order": {"agree": 1, "disagree": 0}}, "PBE0-D3(BJ) against ωB97M-V": {"on_each_member's_sign": {"agree": 2, "disagree": 0}, "on_each_pair's_order": {"agree": 1, "disagree": 0}, "mean_difference": 1.6, "mean_absolute_difference_as_percent_of_the_mean_size": 14.9, "mean_absolute_difference_in_changes_between_members_as_percent_of_their_mean_size": 57.1}, "r²SCAN-D4 against ωB97M-V": {"on_each_member's_sign": {"agree": 2, "disagree": 0}, "on_each_pair's_order": {"agree": 1, "disagree": 0}, "mean_difference": -0.4, "mean_absolute_difference_as_percent_of_the_mean_size": 3.7, "mean_absolute_difference_in_changes_between_members_as_percent_of_their_mean_size": 19.0}, "LC-ωPBE-D3(BJ) against ωB97M-V": {"on_each_member's_sign": {"agree": 2, "disagree": 0}, "on_each_pair's_order": {"agree": 1, "disagree": 0}, "mean_difference": 2.55, "mean_absolute_difference_as_percent_of_the_mean_size": 23.7, "mean_absolute_difference_in_changes_between_members_as_percent_of_their_mean_size": 61.9}, "CCSD(T) against ωB97M-V": {"on_each_member's_sign": {"agree": 2, "disagree": 0}, "on_each_pair's_order": {"agree": 1, "disagree": 0}, "mean_difference": 0.95, "mean_absolute_difference_as_percent_of_the_mean_size": 8.8, "mean_absolute_difference_in_changes_between_members_as_percent_of_their_mean_size": 33.3}}}, {"quantity": "the product's shortest bond from the centre to that ligand, in Å", "methods_and_checks": ["B3LYP-D4 in C-PCM water, with no outer waters. Each species' form was chosen by ωB97M-V, allowing for outer waters, and so needn't be its lowest without them, or in another method."], "members": [{"member": "n = 1", "note": "In [Cd(C₂H₈N₂)(H₂O)₄]²⁺.", "B3LYP-D4": 2.328}, {"member": "n = 2", "note": "In [Cd(C₂H₈N₂)₂(H₂O)₂]²⁺.", "B3LYP-D4": 2.336}]}]}